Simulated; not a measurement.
{"formula": "Li3MnAl2O6", "space_group": "P-1", "property": "effective masses", "method": {"name": "r²SCAN+U without spin–orbit coupling or phonons, as the bare bands' conductivity masses, averaged over each edge's carriers at 300 K", "program": "The DFT code and BoltzTraP2 26.3.1"}, "notes": ["A carrier's mass is the harmonic mean over directions.", "The distance to the next band is the least at one k-point, among the states within 0.1 eV of the edge.", "A density-of-states mass is that of one band with both spins which would hold as many carriers.", "The moments are held in their order, which a real crystal may have lost at 300 K. Another order, even of nearly the same energy, can halve or double a heavy mass.", "These masses can depend strongly on the U, and with the same U two codes differed by a quarter in one of our tests. Real carriers in such a crystal may hop as small polarons, which are left out.", "Coordinates of k are in the reciprocal axes of the conventional cell.", "The remaining notes are on the crystal's structure and ground state.", "In our tests on oxides, the gap in r²SCAN with a U missed measured ones by 0.5 eV on average, and was about as often too wide as too narrow.", "r²SCAN+U can choose the wrong magnetic order, or give one to a crystal that really has none."], "caution": "Some of these results are doubtful; see the notes after them.", "values": {"electron_mass_mₑ": 3.9, "electron_masses_by_direction_mₑ": {"at 12° from [10−1]": 1.7, "at 13° from [101]": 9.6, "at 7° from b": 15}, "electron_density_of_states_mass_mₑ": 5.0, "effective_density_of_conduction_states_at_300_K_per_cm3": 2.8e+20, "conduction_bottom_at": "near k = (0.26, −0.44, 0.43)", "distance_to_the_next_conduction_band_of_its_spin_eV": 0.02, "distance_to_the_conduction_bottom_of_the_other_spin_eV": 1.97, "hole_mass_mₑ": 7.1, "hole_masses_by_direction_mₑ": {"at 27° from b": 5.1, "at 16° from c": 7.0, "at 21° from the normal to the bc plane": 12}, "hole_density_of_states_mass_mₑ": 6.6, "effective_density_of_valence_states_at_300_K_per_cm3": 4.2e+20, "valence_top_at": "zone-boundary point k = (0, 0, 0.5)", "distance_to_the_next_valence_band_of_its_spin_eV": 0.01, "distance_to_the_valence_top_of_the_other_spin_eV": 0.61}, "structure": {"cell": {"a": 5.219, "b": 5.837, "c": 7.722, "alpha": 89.78, "beta": 79.71, "gamma": 89.33}, "sites": [["Li", "2i", 0.0038, 0.1591, 0.2564], ["Li", "2i", 0.1626, 0.6658, 0.4182], ["Li", "2i", 0.3292, 0.8464, 0.0984], ["Mn", "2i", 0.4965, 0.3299, 0.2406], ["Al", "2i", 0.1598, 0.3237, 0.9181], ["Al", "2i", 0.3289, 0.1669, 0.5858], ["O", "2i", 0.0258, 0.1774, 0.7526], ["O", "2i", 0.1713, 0.638, 0.9221], ["O", "2i", 0.1995, 0.3209, 0.4167], ["O", "2i", 0.3197, 0.1819, 0.073], ["O", "2i", 0.3462, 0.8543, 0.5798], ["O", "2i", 0.4755, 0.3291, 0.7417]], "relaxed_in": "r²SCAN+U (U = 1.7 eV on Mn)", "starting_structure": "a calculated one from the Materials Project"}, "ground_state": {"method": "r²SCAN+U", "program": "dft", "energy_above_hull_meV_per_atom": 55, "magnetic_order": "ferromagnetic", "kind_of_order_is_decided_in_this_method": false}, "notes_on_the_results": {"notes": ["The gap of these bands, 2.16 eV, is well under HSE06's, 3.62, but HSE06 can overstate the gaps of such compounds, so either may be the nearer.", "The remaining notes are on the crystal's structure and ground state.", "The magnetic order is undecided, since the lowest states are too close to rank with confidence.", "The gap depends on the order: in r²SCAN+U and on the same k-points, another state, with opposed spins and no net moment, has a gap that is 0.15 eV wider."], "on_the_method": {"known_error": "We have no test on magnets or on bands as narrow as its electrons' and holes', whose masses depend strongly on the functional and the U, and whose real carriers often hop as small polarons."}}, "run_times": {"this_property": ["r²SCAN+U single point with band energies, 6 runs (24 atoms, 192 k-points, spin-polarised): from 29 s (bands at 1 k-point) to 81 s (bands at 267 k-points) on 16 vCPUs (Intel Xeon), summing to 5.7 min.", "BoltzTraP2, band interpolation and Boltzmann transport (24 atoms, 6 bands, 648 irreducible k-points): 8 s on 4 vCPUs (AMD EPYC).", "Together these used 91 vCPU-minutes."]}}